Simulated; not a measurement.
{"formula": "MnB4", "space_group": "Pnnm", "property": "the elastic constants, and the bulk, shear and Young's moduli, in HSE06+D3", "method": {"name": "small strains in HSE06, starting from the crystal as relaxed in HSE06+D3", "program": "dft", "run_in": "HSE06+D3", "in_general": "The crystal is relaxed in HSE06, with D3 dispersion if its ground state is in HSE06+D3 or has layers, chains or molecules, and strained slightly along each independent direction, in its magnetic order. Each cell's atoms are relaxed on a coarse k-mesh, and r²SCAN's change of stress on a fine one corrects for that, except in magnetic, correlated or nearly gapless insulators. The moduli are Hill's means at 0 K. The DFT code relaxes the crystal and each strained cell's atoms, and gives the stresses. Our own scripts combine them and fit the constants.", "caveats": ["Those differ slightly, which adds to the error of any difference between the runs, and can by itself fail a check."]}, "caution": "Some of these results are doubtful; see the notes after them.", "values": {"bulk_modulus_in_HSE06+D3_in_GPa": 304, "shear_modulus_in_HSE06+D3_in_GPa": 292, "Young's_modulus_in_HSE06+D3_in_GPa": 664}, "structure": {"cell": {"a": 4.516, "b": 5.3, "c": 2.898}, "sites": [["Mn", "2a", 0, 0, 0], ["B", "4g", 0.1642, 0.3737, 0], ["B", "4g", 0.2384, 0.6863, 0]], "relaxed_in": "HSE06+D3", "starting_structure": "a calculated one from the Materials Project"}, "notes_on_the_results": {"notes": ["The DFT code strained the relaxed crystal in HSE06+D3. Its largest moment is 0.83 μB. Its stresses are corrected for a coarse k-mesh by runs of r²SCAN+rVV10. r²SCAN+rVV10 has next to no gap there, so a second coarse mesh checks that correction. HSE06 is poor for d metals. In a magnetic alloy or element, HSE06+D3 has several states of the d orbitals, and one of lower symmetry may lie below this one. In our tests in HSE06 one did in four of eight such metals, by 0.04 to 0.21 eV per atom.", "Elastic constants in GPa (atoms relaxed under strains of about 2%, x along a and y in the plane of a and b, averaged over magnetic domains): C₁₁ = 611, C₁₂ = 84.7, C₁₃ = 121, C₂₂ = 1004, C₂₃ = 93.5, C₃₃ = 582, C₄₄ = 278, C₅₅ = 286, C₆₆ = 289.", "A polycrystal, by Hill's mean: bulk modulus 304 GPa, shear modulus 292 GPa, Young's modulus 664 GPa, Poisson's ratio 0.14.", "With 144 k-points on the coarse mesh in place of 96, the bulk and shear moduli are 304 and 292 GPa, and single strains' stiffnesses move by up to 1%.", "Held at HSE06+D3's lattice and not its own, and with its atoms relaxed, r²SCAN+rVV10 gives a bulk modulus of 324 GPa and a shear modulus of 285 GPa."], "on_the_method": {"caveats": ["The DFT code strained the relaxed crystal in HSE06+D3. Its largest moment is 0.83 μB. Its stresses are corrected for a coarse k-mesh by runs of r²SCAN+rVV10.", "With 144 k-points on the coarse mesh in place of 96, the bulk and shear moduli are 304 and 292 GPa, and single strains' stiffnesses move by up to 1%.", "r²SCAN+rVV10 has next to no gap there, so a second coarse mesh checks that correction. HSE06 is poor for d metals. In a magnetic alloy or element, HSE06+D3 has several states of the d orbitals, and one of lower symmetry may lie below this one. In our tests in HSE06 one did in four of eight such metals, by 0.04 to 0.21 eV per atom."]}}, "run_times": {"this_calculation": ["r²SCAN+rVV10 relaxation in a fixed cell for the elastic constants, 10 runs (20 atoms, 11×11×11 k-mesh, spin-polarised): from 4.0 min (4 steps) to 15 min (5 steps) on 16 vCPUs, summing to 95 min.", "HSE06+D3 relaxation in a fixed cell for the elastic constants, 9 runs (20 atoms, 96 k-points, spin-polarised): from 7.3 min to 21 min (both of those: 3 steps) on 16 vCPUs, summing to 1.9 h.", "r²SCAN+rVV10 single point for the elastic constants, 17 runs (20 atoms, spin-polarised): from 7 s to 13 s (both of those: 96 k-points) on 16 vCPUs, summing to 2.8 min.", "r²SCAN+rVV10 single point for the elastic constants, 9 runs (20 atoms, 11×11×11 k-mesh, spin-polarised): 81 s to 3.8 min each on 16 vCPUs, summing to 24 min.", "HSE06+D3 single point for the elastic constants, 8 runs (20 atoms, 144 k-points, spin-polarised): 6.4 to 14 min each on 16 vCPUs, summing to 67 min.", "Together these used 80 vCPU-hours."]}}